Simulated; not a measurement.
{"fragment": "SiH3N(CH3)2", "formula": "SiC2H9N", "covered_by": "Br*, 12 in the cell, or 8.8 a nm²", "face": "C54-TiSi₂(111)", "about": "Part of a network of reactions for the thermal atomic layer deposition of TiSi2 on itself. The slab was cut from the crystal at rev-vdW-DF2's lattice (a = 4.805, b = 8.267, c = 8.541 Å), and is 6.9 Å thick, with its lowest 42% of atoms held and Si outermost. In rev-vdW-DF2 it had the lowest surface energy of 26 endings of 9 low-index faces that aren't polar, each in its smallest cell, at chemical potentials midway between those of the film's equilibria with its two neighbouring solids. In rev-vdW-DF2's tests of this slab with Cl, CO and an adatom, a finer k-mesh than the energies' moved an energy of adsorption by up to 0.01 eV (1.1%), a wider cell (where the site was the same) by 0.006 eV (0.5%), and more held layers by 0.04 eV (3.5%), where the percentages are of those energies' mean size. The film is taken to be this form of the crystal, though it may grow in another, or be amorphous.", "method": "Plane-wave PAW DFT in our DFT code. rev-vdW-DF2 made the structures and vibrations, from starts that learned potentials proposed, and r²SCAN+rVV10, optB88-vdW and RPBE are single points on those structures. optB88-vdW is close kin to rev-vdW-DF2, so their agreement shows little. RPBE has no dispersion, so it binds large fragments too weakly, to the slab and to each other. A star marks what is adsorbed. Energies are electronic, with no zero-point energy unless they say so. PET-MAD ran with D3 dispersion. The slab is Ti24Si48, with its lowest 30 atoms held, in a cell of 1.36 nm² by 27.5 Å, with a dipole correction. Its k-mesh is 2×2 shifted for structures and 3×3 for energies, which are extrapolated from a Gaussian smearing of 0.2 eV. Each energy had a search for lower electronic states. rev-vdW-DF2's also tested for a magnet, and the other methods have spin only where it found one. In a bond or a structure the slab's atoms are marked (s) and the layer's (l), and z is from the slab's highest atom under the layer alone. Atoms count as bonded within 1.22 times the sum of their covalent radii plus 0.1 Å, and hollows of different stacking aren't told apart. Wavenumbers are with the slab held still, so by the reduced mass the stretch of a bond to one of its atoms is too low, by up to about half where that atom is much the lighter. The layer is held still too, so the stretch of a heavy atom's bond to one of its light atoms can be several times too low. The layer's copies are spectators, and whatever the equation names is added to them. Every structure has that same count, which stay whole on the slab but are arranged anew, and its energy is taken against the layer alone, as its own search arranged it, which needn't be the lowest way. What is added can squeeze the spectators into the rest of a small cell, which can cost more than on a wide face at this coverage. Only a metal atom that is added, bare or in a complex, may bond to spectators, and not if one of its ligands is their like. Any other bond to one counts as another species, and so as another step. Whether such a layer would form, or last at a process's temperature, isn't tested here.", "the_layer_alone_in_rev-vdW-DF2": {"copies_by_their_bonds": {"Br to 1 Si and 1 Ti": 5, "Br to 1 Si": 4, "Br to 1 Si and 2 Ti": 2, "Br to 2 Si and 1 Ti": 1}, "it_rebuilds_the_face": "It moves atoms of the slab by up to about 1.8 Å."}, "known_errors": ["Against 9 binding energies of H, O and small molecules on Ru, Rh and Ir, derived from measurements, the mean absolute error was 0.33 eV (29% of the mean size) in rev-vdW-DF2, 0.49 (43%) in r²SCAN+rVV10, 0.33 (29%) in optB88-vdW and 0.29 (25%) in RPBE. In rev-vdW-DF2, all of them were too strong. RPBE's error is mostly that of NH₃ and two alkanes, which it binds too weakly or not at all. In rev-vdW-DF2, 7 differences between them of over 0.2 eV (0.61 on average) were 25% off, and 100% had the right sign. So rev-vdW-DF2 missed our pass mark (0.2 eV and 25%, with differences under 50% off and 85% right in sign). Trends between faces are barely tested. No measured case had a halogen, a precursor or a large ligand, or was on Mo or a compound.", "That check is of clean faces. Among spectators only two values were checked, water's binding among O on Ru and CO's barrier to burning among O on Rh (with 0.44 of a layer, against the measured 0.5), and the mean absolute error was 0.18 eV (20% of the mean size) in rev-vdW-DF2, 0.33 (37%) in r²SCAN+rVV10, 0.18 (21%) in optB88-vdW and 0.27 (30%) in RPBE. These are too few for a pass.", "A lower arrangement may exist. A fragment that is no step's reactant has seldom had such a start.", "Of 161 random states and tops on covered faces, a search twice as long from another seed found one lower by over 0.1 eV for 29 (18%), by 1.12 eV at most, and only a higher one for 25. It found one for 1 of the 2 that had none.", "In 14 random cases with no spin in the narrower cells, VASP's r²SCAN+rVV10 gave the saddles' heights over their two ends within 0.008 eV of this program's on average (1.0% of their mean size), and 0.04 eV at worst."], "search": "The learned potential PET-MAD relaxed 112 starts, and then 96 changes to the lowest. The starts brought the free molecule down onto the layer or into a hole in it, or took its poses from the clean face, so a lower form may lie behind a barrier. Some were set aside, as one of the slab's atoms left its site (12 starts); it bonded to a spectator (12 starts); a spectator rose out of contact with the slab (10 starts); it broke up (7 starts); two spectators came within bonding distance (1 start). Another learned potential relaxed the lowest again. DFT relaxed 6 of the proposed structures.", "reaction": "SiH3N(CH3)2(g) → SiH3N(CH3)2*", "its_energy_eV": {"covered": {"rev-vdW-DF2": -0.47, "r²SCAN+rVV10": -0.47, "optB88-vdW": -0.62, "RPBE": 0.21, "range": "0.83 eV, 188% of their mean size (0.15 eV without RPBE)", "signs": "differ, but only by RPBE's"}, "clean": {"rev-vdW-DF2": -1.03, "r²SCAN+rVV10": -1.1, "optB88-vdW": -0.96, "RPBE": -0.02}}, "rise_from_the_clean_face_eV": {"rev-vdW-DF2": 0.56, "r²SCAN+rVV10": 0.63, "optB88-vdW": 0.34, "RPBE": 0.23, "range": "0.40 eV, 91% of their mean size (0.29 eV without RPBE)", "signs": "agree"}, "in_rev-vdW-DF2": {"bonded": "it lies clear of the slab", "bonded_on_the_clean_face": "N to 1 Si; Si to 1 Si and 1 Ti; H to 1 Ti", "bonds_to_the_slab_Å": "none, and the nearest contact is 4.36 Å", "own_bonds_Å": {"C1–N5": 1.46, "N5–C6": 1.46, "N5–Si10": 1.74, "Si10–H11": 1.49, "Si10–H12": 1.5, "Si10–H13": 1.49}, "bader_charge_e": 0.01, "bader_charges_e": {"C1": 0.34, "N5": -1.43, "C6": 0.34, "Si10": 2.75}, "work_function_eV": {"the_layer_alone": 5.2, "with_it": 5.04}, "wavenumbers_cm-1": "11 30 45 62 79 94 169 173 244 268 272 358 649 667 696 893 929 942 979 1053 1085 1129 1162 1259 1396 1420 1426 1435 1453 1471 2092 2154 2164 2861 2864 2918 2924 2993 2997", "to_the_nearest_spectators_Å": ["H13–Br(l) 3.29", "H9–Br(l) 3.33", "H2–Br(l) 3.39"], "structure_Å": "C1 0.00 0.00 4.41; H2 0.62 -0.81 3.99; H3 0.37 0.95 4.01; H4 0.16 0.00 5.51; N5 -1.40 -0.19 4.05; C6 -1.93 -1.46 4.53; H7 -1.92 -1.54 5.63; H8 -1.34 -2.30 4.13; H9 -2.97 -1.59 4.19; Si10 -2.45 1.18 3.94; H11 -3.70 0.74 3.26; H12 -2.83 1.78 5.27; H13 -1.74 2.23 3.15; Br(l) -1.53 4.48 0.76; Br(l) -5.38 -2.05 1.93; Br(l) 1.29 -3.65 2.26"}, "notes": ["SiH3N(CH3)2* is bound differently on the clean face (N to 1 Si; Si to 1 Si and 1 Ti; H to 1 Ti), so the two faces' values are of unlike states."], "doubts": ["Some of these results are doubtful; see the notes after them."], "notes_on_the_results": {"doubts": ["SiH3N(CH3)2*, with the layer, moves an atom of the slab by about 1.75 Å, so it doesn't simply lie on the face as that was cut.", "In rev-vdW-DF2 1 of 6 starts of SiH3N(CH3)2* didn't stay as they were. The lowest of those moved an atom of the surface by 2.6 Å, 0.38 eV below the given state, which may be short-lived.", "On PET-MAD 14 of 112 starts of SiH3N(CH3)2* broke up, so it may split where it reaches the slab, as most of those starts put it in a ready hole in the layer. Its state is only the lowest that stayed whole.", "In rev-vdW-DF2 1 of 5 starts of SiH3N(CH3)2* on the clean face didn't stay as they were. The lowest of those became SiH2N(CH3)2* + H*, 0.27 eV above the given state, which may be short-lived.", "The layer itself may not last. In rev-vdW-DF2 a structure of it in which one of the slab's atoms left its site lay 0.65 eV lower, and was set aside."]}, "run_times": ["a search for a fragment's layers with the learned potential PET-MAD (96 atoms): 2,700 s on 16 vCPUs (AMD EPYC).", "anneals by molecular dynamics, and relaxations with a learned potential, and not DFT (84 atoms): 110 s on one shared H100.", "relaxations with a learned potential, and not DFT, 2 runs (84 to 97 atoms): 1 to 3 s each on one shared H100.", "rev-vdW-DF2 relaxation of a slab in our DFT code, 10 runs (84 to 97 atoms): 79 to 925 s each on 16 vCPUs (AMD EPYC, Intel Xeon).", "rev-vdW-DF2 single point on a slab in our DFT code, with a search for lower electronic states, 4 runs (84 to 97 atoms): 42 to 469 s each on 16 vCPUs (AMD EPYC, Intel Xeon).", "a search for a fragment's poses with the learned potential PET-MAD (85 atoms): 1,448 s on 16 vCPUs (AMD EPYC).", "a search for a fragment's poses among spectators with the learned potential PET-MAD (97 atoms): 1,503 s on 16 vCPUs (Intel Xeon).", "r²SCAN+rVV10 single point on a slab in our DFT code, with a search for lower electronic states, 2 runs (84 to 97 atoms): 167 to 465 s each on 16 vCPUs (AMD EPYC, Intel Xeon).", "optB88-vdW single point on a slab in our DFT code, with a search for lower electronic states, 2 runs (84 to 97 atoms): 57 to 65 s each on 16 vCPUs (Intel Xeon).", "RPBE single point on a slab in our DFT code, with a search for lower electronic states, 2 runs (84 to 97 atoms): 35 to 71 s each on 16 vCPUs (AMD EPYC, Intel Xeon).", "rev-vdW-DF2 force constants of an adsorbate by finite differences in our DFT code, 3 runs (97 atoms): 449 to 551 s each on 16 vCPUs (Intel Xeon)."]}